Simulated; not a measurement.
{"fragment": "AlCp", "formula": "AlC5H5", "abbreviations": {"Cp": "cyclopentadienyl, C5H5"}, "face": "NiAl(110)", "about": "Part of a network of reactions for the thermal atomic layer deposition of NiAl on itself. The slab was cut from the crystal at rev-vdW-DF2's lattice (a = 2.881 Å), and is 6.2 Å thick, with its lowest 50% of atoms held and Al and Ni outermost. In rev-vdW-DF2 it had the lowest surface energy of 8 endings of 5 low-index faces that aren't polar, each in its smallest cell, at chemical potentials midway between those of the film's equilibria with its two neighbouring solids. In rev-vdW-DF2's tests of this slab with Cl, CO and an adatom, a finer k-mesh than the energies' moved an energy of adsorption by up to 0.02 eV (1.2%), a wider cell (where the site was the same) by 0.01 eV (1.1%), and more held layers by 0.04 eV (2.9%), where the percentages are of those energies' mean size.", "method": "Plane-wave PAW DFT. rev-vdW-DF2 made the structures and vibrations, from starts that learned potentials proposed, and r²SCAN+rVV10, optB88-vdW and RPBE are single points on those structures. optB88-vdW is close kin to rev-vdW-DF2, so their agreement shows little, and RPBE has no dispersion, so it binds large fragments too weakly. A star marks what is adsorbed. Each fragment is alone in its cell on a clean face, where a film that grows is crowded and rough. Energies are electronic, with no zero-point energy unless they say so. The slab is Al32Ni32, with its lowest 32 atoms held, in a cell of 0.94 nm² by 25 Å, with a dipole correction. Its k-mesh is 2×2 shifted for structures and 3×3 for energies, which are extrapolated from a Gaussian smearing of 0.2 eV. Each energy had a search for lower electronic states. rev-vdW-DF2's also tested for a magnet, and the other methods have spin only where it found one. Free molecules and solids were relaxed in rev-vdW-DF2 too, in cells and meshes of their own, and each method has one cutoff for them and the slab. Atoms count as bonded within 1.22 times the sum of their covalent radii plus 0.1 Å, and hollows of different stacking aren't told apart. Wavenumbers are with the slab held still, so by the reduced mass the stretch of a bond to one of its atoms is too low, by up to about half where that atom is much the lighter.", "search": "The learned potential PET-MAD relaxed 64 starts, which were made by docking it at random sites. It then tried 32 changes to the lowest. Another learned potential relaxed 96 more starts. DFT relaxed 2 of the proposed structures.", "known_errors": ["Against 9 binding energies of H, O and small molecules on Ru, Rh and Ir, derived from measurements, the mean absolute error was 0.33 eV (29% of the mean size) in rev-vdW-DF2, 0.49 (43%) in r²SCAN+rVV10, 0.33 (29%) in optB88-vdW and 0.29 (25%) in RPBE. In rev-vdW-DF2, all of them were too strong. RPBE's error is mostly that of NH₃ and two alkanes, which it binds too weakly or not at all. In rev-vdW-DF2, 7 differences between them of over 0.2 eV (0.61 on average) were 25% off, and 100% had the right sign. So rev-vdW-DF2 missed our pass mark (0.2 eV and 25%, with differences under 50% off and 85% right in sign). Trends between faces are barely tested. No measured case had a halogen, a precursor or a large ligand, or was on Mo or a compound.", "In all 26 whole reactions that were checked against tabulated enthalpies (of metal halides, carbonyls and RuO₄), all four methods put the way from the gaseous precursor to the film too far uphill, by a mean 1.6 to 1.9 eV a molecule (47% to 57% of the mean size). Their spread doesn't show this error, and how it's shared among the steps is unknown.", "A random 75 early fragments were searched again, about three times as hard and from another seed. In rev-vdW-DF2 that found a state over 0.1 eV lower (3% of a mean formation energy) in 6 of them, by at most 0.8 eV. The larger ones among them had had about 50 to 65 starts on PET-MAD, where later ones have 112."], "adsorption_energy_eV": {"reaction": "AlCp(g) → Al(Cp)*", "rev-vdW-DF2": -2.35, "r²SCAN+rVV10": -2.86, "optB88-vdW": -2.29, "RPBE": -1.71, "range": "1.15 eV, 50% of their mean size (0.57 eV without RPBE)", "signs": "agree"}, "formation_energy_eV": {"reaction": "Al(solid) + 5 CH4(g) → Al(Cp)* + 7.5 H2(g)", "rev-vdW-DF2": 4.37, "r²SCAN+rVV10": 4.88, "optB88-vdW": 4.29, "RPBE": 5.51, "range": "1.22 eV, 26% of their mean size (0.59 eV without RPBE)", "signs": "agree"}, "desorption": {"about": "Whole, by detailed balance with an ideal gas, assuming that every collision sticks with no barrier, on 15 sites a nm². It may react sooner. The adsorbate's atoms vibrate harmonically on a rigid slab, with imaginary modes and those under 50 cm⁻¹ raised to that, which understates the entropy of what is loosely bound.", "°C": [200, 300, 400], "rev-vdW-DF2_zero_point_change_on_adsorbing_eV": 0.04, "free_energy_of_adsorption_at_10_Pa_eV": {"rev-vdW-DF2": [-1.11, -0.87, -0.63], "r²SCAN+rVV10": [-1.62, -1.38, -1.14], "optB88-vdW": [-1.05, -0.81, -0.57], "RPBE": [-0.47, -0.23, 0.01]}, "log10_rate_constant_per_s": {"rev-vdW-DF2": [-7.9, -3.7, -0.9], "r²SCAN+rVV10": [-13.4, -8.3, -4.7], "optB88-vdW": [-7.3, -3.2, -0.4], "RPBE": [-1.1, 1.9, 3.9], "range": [12.3, 10.2, 8.6], "range_without_RPBE": [6.1, 5.1, 4.3]}}, "in_rev-vdW-DF2": {"bonded": "Al to 2 Al and 2 Ni", "bonds_to_the_slab_Å": {"Al1–Ni(s)": [2.38, 2.39], "Al1–Al(s)": [2.84, 2.84]}, "own_bonds_Å": {"Al1–C2": 2.25, "Al1–C4": 2.25, "C2–C4": 1.43, "Al1–C6": 2.25, "C4–C6": 1.42, "Al1–C8": 2.25, "C6–C8": 1.43, "Al1–C10": 2.25, "C2–C10": 1.42, "C8–C10": 1.43}, "bader_charge_e": 0.81, "bader_charges_e": {"Al1": 1.56, "C2": -0.22, "C4": -0.21, "C6": -0.21, "C8": -0.23, "C10": -0.21}, "work_function_eV": {"clean": 4.89, "with_it": 3.97}, "d_band_centre_of_the_bonded_atoms_when_clean_eV": -1.53, "largest_move_of_a_slab_atom_Å": 0.11, "wavenumbers_cm-1": "34 39 47 109 126 142 246 255 451 593 594 790 793 819 839 840 884 884 1001 1004 1051 1053 1113 1246 1336 1336 1415 1417 3132 3133 3145 3148 3156", "poses_and_their_eV_above_it_on_the_structures_mesh": [["Al to 2 Al and 2 Ni", 0.0], ["no bond to the slab", 1.79]], "structure_Å": "Al1 0.00 0.00 1.82; C2 -0.61 1.05 3.71; H3 -1.18 1.97 3.67; C4 -1.16 -0.27 3.73; H5 -2.22 -0.53 3.70; C6 -0.08 -1.20 3.73; H7 -0.16 -2.28 3.69; C8 1.14 -0.45 3.71; H9 2.14 -0.87 3.66; C10 0.81 0.93 3.70; H11 1.51 1.76 3.64; Al(s) -1.74 1.23 -0.06; Al(s) 1.74 -1.23 -0.07; Ni(s) 0.80 1.14 -0.12; Ni(s) -0.80 -1.14 -0.12"}, "run_times": ["a search for a fragment's poses with the learned potential PET-MAD (75 atoms): 191 s on 16 vCPUs (AMD EPYC).", "relaxations with a learned potential, and not DFT (75 atoms): 12 s on one shared H100.", "rev-vdW-DF2 relaxation of a slab, 3 runs (64 to 75 atoms): 23 to 146 s each on 16 vCPUs (AMD EPYC).", "rev-vdW-DF2 single point on a slab, with a search for lower electronic states, 3 runs (64 to 75 atoms): 12 to 166 s each on 16 vCPUs (AMD EPYC).", "r²SCAN+rVV10 single point on a slab, with a search for lower electronic states, 2 runs (64 to 75 atoms): 68 to 76 s each on 16 vCPUs (AMD EPYC).", "optB88-vdW single point on a slab, with a search for lower electronic states, 2 runs (64 to 75 atoms): 25 to 35 s each on 16 vCPUs (AMD EPYC).", "RPBE single point on a slab, with a search for lower electronic states, 2 runs (64 to 75 atoms): 17 to 21 s each on 16 vCPUs (AMD EPYC).", "rev-vdW-DF2 force constants of an adsorbate by finite differences in the DFT code, 2 runs (75 atoms): 222 to 386 s each on 16 vCPUs (AMD EPYC)."]}